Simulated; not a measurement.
{"formula": "Ni3CuN", "space_group": "Pm-3m", "property": "magnetocrystalline anisotropy and orbital moments", "method": {"name": "r²SCAN with spin–orbit coupling, by second variation with a local stand-in for r²SCAN's exchange–correlation kernel in the spins' response", "program": "dft", "known_error": "We haven't tested its orbital moments against measurements."}, "notes": ["Orbital moments are means over a site's atoms, within atomic spheres, in second variation, and positive where parallel to the atom's spin.", "The finest k-mesh has 686 points, with 41 empty bands and a smearing of 0.1 eV."], "caution": "The crystal's structure or ground state is in some doubt; see the notes after the results.", "values": {"anisotropy_constant_MJ_per_m3": null, "spin_magnetisation_T": 0.26, "orbital_moments_μB": {"spins along a": {"Ni": 0.025, "N": 0.003}}}, "structure": {"cell": {"a": 3.702}, "sites": [["Ni", "3c", 0, 0.5, 0.5], ["Cu", "1a", 0, 0, 0], ["N", "1b", 0.5, 0.5, 0.5]], "relaxed_in": "r²SCAN", "starting_structure": "a calculated one from the Materials Project"}, "ground_state": {"method": "r²SCAN", "program": "dft", "energy_above_hull_meV_per_atom": 0, "magnetic_order": "ferromagnetic"}, "notes_on_the_results": {"notes": ["Spin–orbit coupling is added to the collinear state by second variation. In r²SCAN the spin moments within atomic spheres are Ni 0.33, N 0.10 μB.", "The crystal and its order are cubic, so to second order in the coupling no direction is favoured. The fourth-order constant that is left isn't calculated. In a metal it is usually some hundredths of a MJ/m³, but can be much more where an atom has a large orbital moment.", "The remaining notes are on the crystal's structure and ground state.", "DFT often gives a metal weak moments that the real one lacks, so this one's may not be real."]}, "run_times": {"this_property": ["r²SCAN single point with force-theorem magnetic anisotropy (5 atoms, 686 k-points, spin-polarised): 24 s on 4 vCPUs (AMD EPYC)."]}}